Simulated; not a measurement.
{"formula": "NaCoMnSe3", "space_group": "P2_1/m", "property": "refractive index and optical absorption", "method": {"name": "r²SCAN by independent particles, moved to HSE06's gap, without excitons, local fields, phonons or spin–orbit coupling", "program": "dft", "known_error": "We have no test on magnets, and in our tests on 54 other crystals with direct gaps over 1.2 eV, it missed the refractive index measured below the gap by 3% on average."}, "notes": ["In a magnet one shift for all transitions is crude, and those within an ion's own shell, which colour many such crystals, are missing.", "HSE06 can open a false gap in a magnetic chalcogenide, pnictide or intermetallic compound of V, Cr, Fe, Co or Ni that is really a metal, or make a real gap far too wide: in one of our tests three times the measured one.", "The onsets share the error of HSE06's gap. In our tests on 44 magnetic insulators of 3d metals, HSE06 missed the measured gap, mostly an edge of absorption, by 0.7 eV on average, and was usually too wide.", "The remaining notes are on the crystal's structure and ground state.", "r²SCAN's large moments can open a gap in a chalcogenide or pnictide of Fe, Co or Ni that is really a metal, as FeSe is, though a real gap may also be over twice as wide.", "r²SCAN can choose the wrong magnetic order, or give one to a crystal that really has none."], "caution": "The crystal's structure or ground state is in some doubt; see the notes after the results.", "structure": {"cell": {"a": 7.167, "b": 3.683, "c": 10.711, "beta": 106.73}, "sites": [["Na", "2e", 0.2881, 0.25, 0.3074], ["Co", "2e", 0.0883, 0.25, 0.6016], ["Mn", "2e", 0.6576, 0.25, 0.1253], ["Se", "2e", 0.095, 0.25, 0.825], ["Se", "2e", 0.5796, 0.25, 0.8701], ["Se", "2e", 0.7527, 0.25, 0.4712]], "relaxed_in": "r²SCAN", "starting_structure": "a calculated one from the Alexandria database"}, "values": {"refractive_index_at_long_wavelengths": 3.11, "electronic_permittivity": 9.67, "refractive_index_at_589_nm": 2.85, "refractive_index_at_589_nm_by_polarisation": {"at 48° from a": 2.65, "along b": 3.17, "at 31° from c": 2.79}, "birefringence_at_long_wavelengths": 0.824, "birefringence_at_589_nm": 0.523, "abbe_number": null, "onset_of_direct_absorption_at_1_per_μm_eV": 1.09, "onset_above_band_gap_eV": 0.54, "onset_of_direct_absorption_at_10_per_μm_eV": 1.14, "direct_absorption_at_589_nm_per_μm": 26, "efficiency_of_an_ideal_solar_cell_0.5_μm_thick_by_direct_absorption_percent": 11.2}, "ground_state": {"method": "r²SCAN", "program": "dft", "energy_above_hull_meV_per_atom": 55, "magnetic_order": "antiferromagnetic"}, "notes_on_the_results": {"notes": ["Every transition is moved up by 0.47 eV, which makes the least direct gap 1.09 eV, as in HSE06. The band gap in HSE06 is 0.55 eV, and without phonons nothing is absorbed between the two.", "The transition across r²SCAN's least direct gap is weak: its Kane energy 2|p|²/m is 0.06 eV, as a mean over polarisations. No transition at that point up to 3.0 eV higher has a mean Kane energy of 1 eV. But absorption is strong just above that gap, so the transition across the least direct gap doesn't describe the edge.", "The polarisations' onsets lie close together: their spread, from where one reaches 1 per μm to where all do, is 0.04 eV.", "Up to 8 eV, the mean ε₂, smoothed by 0.1 eV, has peaks of 8.2 at 1.3 eV, 6.3 at 2.4 eV, 6.2 at 3.4 eV and 5.5 at 6.8 eV.", "Light of 589 nm lies above the direct gap, so the index there is the real part of a complex one, which we haven't tested and which can change fast with the wavelength. The mean index doesn't rise from 656 nm to 486, where it is 2.83 and 2.52, so it has no Abbe number.", "Sunlight (AM1.5G) offers 65.1 mA/cm² above the band gap of 0.55 eV, of which a film 500 nm thick on a mirror, with no reflection at its front, absorbs 44.4 by direct transitions. With only the radiative loss of a perfect absorber with that gap, a film's efficiency would be 11.2%. With so indirect a gap a real film also absorbs with a phonon's help, as silicon does, and could be far more efficient.", "The remaining notes are on the crystal's structure and ground state.", "The crystal's relaxation moved far from the starting structure."]}, "run_times": {"this_property": ["HSE06 single point with band energies, 2 runs (24 atoms, 18 k-points, bands at 10 k-points, spin-polarised): 2.1 to 2.2 min each on 32 vCPUs (Intel Xeon).", "PBEsol+U single point, 2 runs (24 atoms, 6 k-points, spin-polarised): 20 to 23 s each on 4 vCPUs (Intel Xeon).", "PBEsol+U search for the lowest filling of the orbitals (24 atoms, 6 k-points, spin-polarised, light settings): 2.2 min on 4 vCPUs (Intel Xeon).", "r²SCAN single point with independent-particle optics (24 atoms, 168 k-points, 84-point k-mesh for the optics, 319 bands, k·p interpolation between the k-points, spin-polarised): 5.6 min on 16 vCPUs (Intel Xeon).", "r²SCAN single point with independent-particle optics (24 atoms, 168 k-points, 1 k-point for the optics, 75 empty bands, spin-polarised): 3.9 min on 16 vCPUs (Intel Xeon).", "Together these used 5.0 vCPU-hours."]}}